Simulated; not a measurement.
{"material": "amorphous Mg₂Sc₂O₅ on 4H-SiC", "family": "amorphous insulators on GaN and silicon carbide", "design": {"channel": "4H-SiC", "host": "Mg", "guest": "Sc", "share": 0.5, "nitrogen": 0}, "what": "one cell of amorphous Mg₂Sc₂O₅", "formula": "Mg26Sc26O65", "method": "Quenched from the melt with the learned potential PET-MAD, which also gave the vibrations, and relaxed with its cell in r²SCAN (our DFT code). The gap with vibrations is from one snapshot, so its difference from the gap at rest is noisy. A gap is at Γ. It passes over one filled level for every 20 anions, and up to as many empty ones that are spread over fewer than ten atoms. The optical permittivity is from r²SCAN in VASP.", "check_against_measurements": {"summary": "Barriers for holes were compared with 18 photoemission values from three groups, mostly of simple oxides on GaN. A change of insulator within one group's values was 0.63 eV off, against 1.03 eV for predicting no change, but among the metal oxides alone it was hardly better than predicting no change. Barriers for electrons failed the same check (1.6 eV off, no better than no change), and oxynitrides, the interface's own dipole and the other properties are unchecked.", "properties": {"barrier for holes": {"bar": "missed, with an error in a change of 0.63 eV, where 0.5 was allowed and predicting no change gives 1.03", "least_change_taken_as_resolved": "0.65 eV"}}, "failed": {"barrier for electrons": "an error in a change of 1.63 eV, against a bar of 0.50 and 1.60 for predicting no change"}}, "known_limit": "Against 12 measured cases on GaN and SiC, ten of this method's conduction edges were within about 0.8 eV, as often high as low. MgO's was about 3 eV too low, and that of an oxide of Al and Ti 1.5 eV too high. So a change in the barrier for electrons between insulators was no better than predicting none.", "caveats": ["By our own rule, a cell is partly crystallised if its cations' strongest Bragg peak is over half a perfect crystal's. Glassy ones have 0.15 to 0.4 of it, and some lie between.", "The hybrid's gaps of these glasses can miss those of real films by about 2 eV either way. Silica's is 9.9 eV against a measured 8.9 (Afanas'ev and Stesmans, 2000), and MgO's barriers on GaN are 2.3 eV for holes and 0.1 for electrons, against a measured 1.2 and 2.8 (Supardan and colleagues, 2019)."], "quench_ps": 14.4, "partly_crystallised": false, "density_g_cm3": 3.315, "optical_permittivity_zz": 3.525, "gap_ev": {"r2scan": 4.179, "hse06": 5.199, "dielectric_dependent_pbe0": 6.251, "dielectric_dependent_pbe0_with_vibrations": 5.926}, "cations": {"Mg": {"anions_around": 4.692, "median_bond_angstrom": 2.041}, "Sc": {"anions_around": 5.808, "median_bond_angstrom": 2.096}}, "largest_force_left_ev_angstrom": 0.03, "structure_from_learned_potential": {"lattice_angstrom": [[11.264, 0.0, 0.0], [0.0, 11.264, 0.0], [0.0, 0.0, 11.264]], "sites_fractional": [["Mg", 0.9491, 0.9534, 0.1814], ["O", 0.7537, 0.9009, 0.7383], ["Mg", 0.5962, 0.9556, 0.8348], ["O", 0.166, 0.3859, 0.0745], ["O", 0.3069, 0.2235, 0.8503], ["O", 0.4533, 0.8655, 0.4914], ["O", 0.9242, 0.2791, 0.0514], ["Mg", 0.6171, 0.422, 0.3227], ["O", 0.8592, 0.4216, 0.581], ["Mg", 0.8245, 0.2584, 0.9035], ["O", 0.6984, 0.2711, 0.2431], ["Sc", 0.6694, 0.1279, 0.333], ["O", 0.8103, 0.2011, 0.7228], ["O", 0.2356, 0.8793, 0.6635], ["Sc", 0.7287, 0.0459, 0.0771], ["O", 0.5681, 0.0829, 0.1718], ["O", 0.4445, 0.0318, 0.8595], ["O", 0.059, 0.574, 0.801], ["O", 0.0549, 0.2599, 0.501], ["O", 0.6312, 0.701, 0.5203], ["O", 0.927, 0.5452, 0.1317], ["O", 0.5154, 0.3841, 0.959], ["O", 0.5405, 0.6037, 0.2498], ["O", 0.0405, 0.5544, 0.3745], ["O", 0.238, 0.9373, 0.9247], ["Mg", 0.1891, 0.4682, 0.6962], ["Sc", 0.0759, 0.2383, 0.1436], ["O", 0.8934, 0.9868, 0.0128], ["Mg", 0.3118, 0.3724, 0.1928], ["Mg", 0.346, 0.3545, 0.9548], ["Sc", 0.3576, 0.627, 0.2253], ["Sc", 0.4379, 0.1721, 0.7383], ["Sc", 0.3821, 0.148, 0.2581], ["O", 0.3668, 0.663, 0.4102], ["Sc", 0.2806, 0.7912, 0.509], ["O", 0.0937, 0.8759, 0.1099], ["Mg", 0.0812, 0.9683, 0.6414], ["Sc", 0.8379, 0.3711, 0.1854], ["O", 0.2935, 0.4168, 0.5585], ["O", 0.9493, 0.0517, 0.5578], ["Sc", 0.3202, 0.091, 0.9837], ["Mg", 0.6413, 0.67, 0.7951], ["Mg", 0.7729, 0.8585, 0.3349], ["O", 0.0512, 0.3464, 0.7548], ["Sc", 0.9097, 0.4914, 0.7391], ["O", 0.248, 0.506, 0.2768], ["O", 0.2851, 0.4732, 0.8413], ["O", 0.9668, 0.2962, 0.2885], ["Sc", 0.7653, 0.057, 0.6123], ["O", 0.5276, 0.5426, 0.7465], ["Mg", 0.961, 0.4052, 0.4303], ["O", 0.5832, 0.6452, 0.9665], ["O", 0.6154, 0.8316, 0.2464], ["Mg", 0.3517, 0.8818, 0.7989], ["Mg", 0.4704, 0.4371, 0.6088], ["Mg", 0.6117, 0.4051, 0.8226], ["Sc", 0.5322, 0.7298, 0.3788], ["Mg", 0.1356, 0.2289, 0.8551], ["Mg", 0.6757, 0.76, 0.0765], ["O", 0.6883, 0.181, 0.9763], ["O", 0.8148, 0.7073, 0.9715], ["Sc", 0.1228, 0.7341, 0.748], ["Mg", 0.1554, 0.5197, 0.9492], ["Mg", 0.888, 0.6228, 0.2918], ["O", 0.2831, 0.7221, 0.8598], ["O", 0.3806, 0.2337, 0.0845], ["Sc", 0.956, 0.1412, 0.3927], ["O", 0.1524, 0.8194, 0.3932], ["O", 0.8789, 0.7851, 0.2079], ["O", 0.8613, 0.7099, 0.4453], ["O", 0.7678, 0.1814, 0.4776], ["O", 0.3049, 0.0223, 0.3783], ["O", 0.3304, 0.0146, 0.1484], ["O", 0.7029, 0.4416, 0.0924], ["O", 0.0161, 0.8184, 0.8801], ["O", 0.5064, 0.1544, 0.3961], ["Sc", 0.4239, 0.0487, 0.5041], ["Sc", 0.8349, 0.7907, 0.6038], ["O", 0.5568, 0.3006, 0.6955], ["Sc", 0.235, 0.7891, 0.0293], ["Sc", 0.9783, 0.2125, 0.6585], ["Sc", 0.5711, 0.2645, 0.0934], ["O", 0.0579, 0.0623, 0.2678], ["O", 0.0585, 0.0891, 0.7743], ["Sc", 0.5847, 0.8576, 0.6065], ["Sc", 0.973, 0.7285, 0.0609], ["O", 0.3294, 0.1589, 0.5998], ["O", 0.7893, 0.4311, 0.8541], ["O", 0.1808, 0.6437, 0.5848], ["O", 0.6612, 0.9093, 0.989], ["O", 0.4883, 0.3796, 0.214], ["O", 0.132, 0.6446, 0.0682], ["O", 0.8085, 0.0258, 0.2636], ["O", 0.5657, 0.0385, 0.6453], ["O", 0.2486, 0.2532, 0.3015], ["Mg", 0.8051, 0.5366, 0.9954], ["Mg", 0.835, 0.8638, 0.892], ["O", 0.5206, 0.806, 0.7641], ["O", 0.7909, 0.4867, 0.3445], ["Sc", 0.5438, 0.5158, 0.0882], ["O", 0.6111, 0.4366, 0.4993], ["Mg", 0.4813, 0.9219, 0.1679], ["O", 0.3679, 0.5558, 0.0544], ["Mg", 0.0419, 0.7056, 0.4724], ["Mg", 0.0967, 0.5188, 0.1962], ["Sc", 0.1994, 0.9391, 0.2648], ["Mg", 0.2359, 0.5388, 0.4454], ["O", 0.1368, 0.1386, 0.008], ["O", 0.7935, 0.6347, 0.6902], ["O", 0.3447, 0.7955, 0.1716], ["O", 0.0055, 0.8065, 0.6256], ["Mg", 0.2364, 0.2629, 0.4823], ["Sc", 0.4106, 0.5978, 0.8749], ["O", 0.7331, 0.9171, 0.4997], ["Sc", 0.0645, 0.9864, 0.9373], ["Mg", 0.7053, 0.3069, 0.5887], ["Sc", 0.7445, 0.5565, 0.5112]]}, "structure_after_r2scan": {"lattice_angstrom": [[11.211, -0.038, 0.06], [-0.038, 11.524, 0.133], [0.06, 0.133, 11.015]], "sites_fractional": [["Mg", 0.9405, 0.9529, 0.181], ["O", 0.7545, 0.8966, 0.7443], ["Mg", 0.5922, 0.9473, 0.8345], ["O", 0.1685, 0.3836, 0.0754], ["O", 0.3104, 0.2287, 0.8535], ["O", 0.4552, 0.864, 0.4872], ["O", 0.9246, 0.2782, 0.0504], ["Mg", 0.6268, 0.4211, 0.3176], ["O", 0.857, 0.4226, 0.5884], ["Mg", 0.8212, 0.2585, 0.9047], ["O", 0.7044, 0.2656, 0.2417], ["Sc", 0.6679, 0.1223, 0.3331], ["O", 0.8087, 0.1987, 0.7251], ["O", 0.239, 0.89, 0.6532], ["Sc", 0.7224, 0.0377, 0.0764], ["O", 0.5627, 0.0795, 0.1752], ["O", 0.4445, 0.0324, 0.8592], ["O", 0.0621, 0.5762, 0.8069], ["O", 0.054, 0.2668, 0.504], ["O", 0.6263, 0.6986, 0.5158], ["O", 0.9382, 0.549, 0.1296], ["O", 0.5248, 0.373, 0.9623], ["O", 0.5238, 0.6009, 0.2428], ["O", 0.046, 0.5576, 0.3789], ["O", 0.2347, 0.9472, 0.9134], ["Mg", 0.188, 0.4737, 0.697], ["Sc", 0.076, 0.24, 0.1436], ["O", 0.8858, 0.983, 0.0076], ["Mg", 0.3181, 0.3624, 0.2034], ["Mg", 0.3501, 0.3598, 0.956], ["Sc", 0.3426, 0.629, 0.2018], ["Sc", 0.4421, 0.1756, 0.7417], ["Sc", 0.382, 0.1294, 0.261], ["O", 0.3445, 0.6868, 0.3828], ["Sc", 0.2737, 0.8139, 0.4894], ["O", 0.0918, 0.8846, 0.1121], ["Mg", 0.0827, 0.9737, 0.6409], ["Sc", 0.8421, 0.3699, 0.1836], ["O", 0.2927, 0.425, 0.5569], ["O", 0.9511, 0.0591, 0.56], ["Sc", 0.3184, 0.0912, 0.9839], ["Mg", 0.6401, 0.6673, 0.7877], ["Mg", 0.7687, 0.852, 0.3353], ["O", 0.0503, 0.3496, 0.7567], ["Sc", 0.913, 0.4902, 0.7455], ["O", 0.2555, 0.4963, 0.2793], ["O", 0.2914, 0.4791, 0.8348], ["O", 0.9758, 0.3088, 0.2891], ["Sc", 0.7659, 0.0547, 0.6168], ["O", 0.5283, 0.5421, 0.7404], ["Mg", 0.9599, 0.4122, 0.434], ["O", 0.5864, 0.6329, 0.9593], ["O", 0.6153, 0.823, 0.2463], ["Mg", 0.3507, 0.8857, 0.7921], ["Mg", 0.4692, 0.4358, 0.6079], ["Mg", 0.6138, 0.4098, 0.8206], ["Sc", 0.5221, 0.7245, 0.3699], ["Mg", 0.1378, 0.2348, 0.859], ["Mg", 0.6588, 0.7503, 0.0753], ["O", 0.6886, 0.1768, 0.9796], ["O", 0.8143, 0.7139, 0.9848], ["Sc", 0.1251, 0.7343, 0.7467], ["Mg", 0.1736, 0.5298, 0.9597], ["Mg", 0.8925, 0.6211, 0.2946], ["O", 0.2795, 0.7273, 0.8571], ["O", 0.3801, 0.2245, 0.0908], ["Sc", 0.9533, 0.1541, 0.3985], ["O", 0.1309, 0.8297, 0.3844], ["O", 0.8887, 0.784, 0.2171], ["O", 0.8607, 0.702, 0.4523], ["O", 0.7696, 0.1799, 0.4762], ["O", 0.295, 0.002, 0.3927], ["O", 0.3253, 0.9984, 0.1508], ["O", 0.7079, 0.4616, 0.1149], ["O", 0.0236, 0.8175, 0.8884], ["O", 0.5028, 0.1395, 0.399], ["Sc", 0.4173, 0.0426, 0.5158], ["Sc", 0.8367, 0.7895, 0.6074], ["O", 0.5596, 0.3026, 0.6969], ["Sc", 0.2362, 0.8056, 0.0234], ["Sc", 0.9785, 0.2148, 0.6637], ["Sc", 0.5682, 0.2542, 0.0962], ["O", 0.0423, 0.0735, 0.264], ["O", 0.0613, 0.0944, 0.7759], ["Sc", 0.5859, 0.8535, 0.5988], ["Sc", 0.9806, 0.7277, 0.07], ["O", 0.332, 0.1653, 0.602], ["O", 0.7901, 0.4316, 0.8629], ["O", 0.18, 0.6539, 0.5825], ["O", 0.632, 0.9063, 0.0035], ["O", 0.4948, 0.371, 0.216], ["O", 0.1534, 0.6521, 0.0885], ["O", 0.7954, 0.0167, 0.2572], ["O", 0.5681, 0.0324, 0.6446], ["O", 0.2528, 0.2377, 0.3084], ["Mg", 0.8038, 0.5461, 0.9994], ["Mg", 0.8453, 0.8563, 0.8919], ["O", 0.5179, 0.8021, 0.7633], ["O", 0.7996, 0.4842, 0.3503], ["Sc", 0.5408, 0.5056, 0.0883], ["O", 0.6113, 0.4362, 0.4967], ["Mg", 0.492, 0.9161, 0.1409], ["O", 0.3655, 0.5329, 0.0436], ["Mg", 0.0407, 0.7075, 0.473], ["Mg", 0.1, 0.51, 0.2042], ["Sc", 0.1773, 0.9561, 0.2669], ["Mg", 0.2356, 0.5506, 0.4432], ["O", 0.1365, 0.1369, 0.0112], ["O", 0.7943, 0.6335, 0.6954], ["O", 0.3851, 0.7805, 0.1104], ["O", 0.0056, 0.8142, 0.6286], ["Mg", 0.2386, 0.2719, 0.4864], ["Sc", 0.412, 0.6064, 0.8687], ["O", 0.7407, 0.9149, 0.5026], ["Sc", 0.0621, 0.9916, 0.9371], ["Mg", 0.7074, 0.3059, 0.5871], ["Sc", 0.7425, 0.5576, 0.5154]]}, "run_times": ["r²SCAN and HSE06 on the channel's crystal in our DFT code (8 atoms): 8 s on 16 vCPUs (Intel Xeon).", "melt, quench and vibrations of the glass with PET-MAD, 6 runs (117 atoms): 1,901 to 2,045 s each on 4 vCPUs (AMD EPYC).", "r²SCAN relaxation of the glass in our DFT code, 6 runs (117 atoms): 92 to 457 s each on 16 vCPUs (AMD EPYC, Intel Xeon).", "levels of the glass in our DFT code, once with HSE06 and twice with dielectric-dependent PBE0, 6 runs (117 atoms): 309 to 605 s each on 16 vCPUs (AMD EPYC, Intel Xeon).", "melt and quench of the insulator on the channel with PET-MAD, 10 runs (288 atoms): 1,220 to 2,086 s each on 16 vCPUs (AMD EPYC, Intel Xeon).", "r²SCAN relaxation of the stack in our DFT code, 10 runs (384 atoms): 201 to 552 s each on 16 vCPUs (Intel Xeon)."]}